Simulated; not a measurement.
{"formula": "SrY4S6", "space_group": "Cmcm", "property": "Bader charges", "method": {"name": "r²SCAN, with Bader's analysis of the density", "program": "our DFT code", "known_error": "In our tests on over 100 crystals, our DFT code's and VASP's mean charges of an element differed by 0.01 e in the median, and by about 0.3 e at most, in perchlorates, where our DFT code's match a calculation with all the electrons."}, "notes": ["Sites are numbered by element in the order of the structure's list, and are given only where an element's atoms differ by 0.05 e or more.", "A Bader charge is not an oxidation state: in a salt it's usually smaller, and in an alloy it also counts how the atoms share the space.", "Our own script averages the atoms' charges, and gives any maximum of the density on a bond between two like atoms of a non-metal or metalloid to those atoms.", "Electrons between the atoms, as in an electride, count as an atom's unless the density has a maximum there."], "structure": {"cell": {"a": 3.938, "b": 12.959, "c": 20.168}, "sites": [["Sr", "4c", 0, 0.1577, 0.25], ["Y", "8f", 0, 0.0946, 0.6291], ["Y", "8f", 0, 0.3629, 0.5406], ["S", "4a", 0, 0, 0], ["S", "4c", 0, 0.8239, 0.25], ["S", "8f", 0, 0.2705, 0.0853], ["S", "8f", 0, 0.4573, 0.6604]], "relaxed_in": "r²SCAN", "starting_structure": "a calculated one from the Alexandria database"}, "values": {"mean_charges_e": {"Sr": 1.55, "Y": 1.88, "S": -1.51}, "charges_of_unlike_sites_e": {"Y1": 1.94, "Y2": 1.82, "S1": -1.66, "S2": -1.39, "S3": -1.58, "S4": -1.44}, "mean_basin_volumes_Å3": {"Sr": 18.7, "Y": 15.0, "S": 29.8}}, "ground_state": {"method": "r²SCAN", "program": "our DFT code", "energy_above_hull_meV_per_atom": 21, "magnetic_order": "none"}, "run_times": {"this_property": ["Our DFT code, r²SCAN single point with Bader charges (22 atoms, 216 k-points): 25 s on 16 vCPUs (AMD EPYC)."]}}